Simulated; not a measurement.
{"formula": "Na2CdGe2Se6", "space_group": "Cc", "property": "a calculation that gave no result", "of": "the gap in a hybrid that is tuned to an exact condition in this crystal", "method": {"name": "an optimally tuned hybrid, starting from the crystal as relaxed in r²SCAN+rVV10", "program": "Our DFT code; Quantum ESPRESSO 7.5 and the patched development version 8.0dev_s227 for the tuning; Wannier90 4.0.3", "in_general": "It is a PBE-based variant of Wing et al.'s hybrid (arXiv:2012.03278). Exact exchange has a share 1/ε∞ at long range. At short range it is tuned until removing an electron from a valence Wannier function costs its level's depth. Elements beyond Ni bring spin–orbit coupling. On 16 simple solids' measured cells, ours missed measured gaps by 0.13 eV on average, 0.4 at worst, allowing for omitted zero-point motion. Quantum ESPRESSO gives the energies, Wannier90 the function, pydefect the images' term and our DFT code the bands. Our own scripts find the share and the function's level and spread, and take spin–orbit coupling and off-mesh edges from a simpler hybrid."}, "notes": ["Its times may leave out other runs that it had begun."], "structure": {"cell": {"a": 7.542, "b": 13.22, "c": 12.11, "beta": 98.49}, "sites": [["Na", "4a", 0, 0.0042, 0], ["Na", "4a", 0.1095, 0.3009, 0.633], ["Cd", "4a", 0.1692, 0.2515, 0.2906], ["Ge", "4a", 0.0483, 0.3599, 0.0106], ["Ge", "4a", 0.3589, 0.0228, 0.7623], ["Se", "4a", 0.0892, 0.0581, 0.2732], ["Se", "4a", 0.1279, 0.4333, 0.8438], ["Se", "4a", 0.3158, 0.3449, 0.1322], ["Se", "4a", 0.3433, 0.1884, 0.8182], ["Se", "4a", 0.3755, 0.2865, 0.4835], ["Se", "4a", 0.3898, 0.0034, 0.0697]], "relaxed_in": "r²SCAN+rVV10", "starting_structure": "a measured one from the Crystallography Open Database"}, "notes_on_the_results": {"notes": ["The electrons did not reach self-consistency in the tuning's supercell."]}, "run_times": {"this_calculation": ["Our DFT code, r²SCAN DFPT permittivity and Born charges with their ground state (22 atoms, 24 k-points, further k-points of its own for the field's response): 66 s on 16 vCPUs (AMD EPYC)."]}}